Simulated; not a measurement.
{"formula": "Fe(SO4)F", "space_group": "C2/c", "property": "phonon spectrum", "method": {"name": "harmonic phonons by finite displacements in r²SCAN+U", "program": "The DFT code for the forces and phonopy 4.13 for the dynamical matrices, with our own scripts for the force constants, their interpolation and the sums", "known_error": "In our tests of r²SCAN on magnetic insulators, mostly with a U, the highest optical frequency at Γ, without any longitudinal shift, was typically 1% from the measured one and at worst 35% (17 crystals), and the entropy, which lacks the spins' part, up to 22% too low (4). Those tests had phonopy's usual interpolation, and not this one, which hasn't been tested against measurement. It's least sure for the softest sound waves, which it can make too stiff or too soft, and so for the displacements, above all in layers, chains or molecules."}, "notes": ["The force constants are from frozen waves at 6 distinct wavevectors, on a superlattice that is at least 10 Å across. One further wave was calculated apart, and the interpolation doesn't use it.", "The LO–TO splitting is from Born charges and ε∞ found by perturbation theory with PBEsol+U, on the crystal as relaxed in PBEsol+U, with a U of 3.5 eV on Fe, so the longitudinal modes and the highest frequency are less sure than the rest.", "The optical frequencies at Γ are without the shift of the longitudinal modes.", "The sums over the modes are given whether or not the crystal survives to each temperature, and leave out anharmonicity, thermal expansion and the spins' part.", "An instability between the calculated wavevectors could be missed, as could a weak one to a uniform strain.", "The Debye temperature is that of a Debye spectrum with the same mean frequency, and can lie far from the usual one, which rests on the sound waves.", "Wavevectors q are in the reciprocal axes of the conventional cell.", "The remaining notes are on the crystal's structure and ground state.", "In our tests on oxides, the gap in r²SCAN with a U missed measured ones by 0.5 eV on average, and was about as often too wide as too narrow.", "r²SCAN+U can choose the wrong magnetic order, or give one to a crystal that really has none."], "values": {"has_imaginary_modes": false, "highest_frequency_cm-1": 1246, "optical_frequencies_at_gamma_cm-1": [91, 117, 127, 127, 140, 168, 184, 187, 211, 217, 223, 226, 253, 259, 274, 303, 320, 341, 393, 414, 421, 469, 478, 488, 496, 576, 576, 626, 628, 639, 640, 1052, 1054, 1072, 1074, 1091, 1103, 1104, 1188], "highest_longitudinal_frequency_at_gamma_cm-1": 1242, "frequencies_at_zone_boundary_cm-1": {"q = (1/2, 1/2, 1/2)": [61, 72, 88, 107, 124, 132, 150, 156, 172, 179, 191, 208, 220, 230, 241, 242, 257, 262, 325, 339, 366, 402, 403, 418, 478, 479, 483, 502, 573, 578, 614, 632, 643, 652, 1048, 1055, 1082, 1083, 1102, 1102, 1147, 1246], "q = (1/2, 1/2, 0)": [68, 92, 107, 108, 133, 144, 151, 167, 169, 190, 198, 203, 211, 214, 239, 250, 284, 299, 319, 323, 333, 348, 406, 418, 475, 476, 510, 517, 568, 580, 629, 636, 640, 645, 1048, 1049, 1078, 1079, 1099, 1105, 1166, 1226], "q = (1, 0, 0)": [76, 98, 109, 118, 118, 128, 159, 166, 179, 187, 196, 211, 213, 230, 244, 246, 270, 272, 292, 329, 355, 398, 398, 429, 478, 481, 491, 497, 559, 584, 629, 633, 637, 645, 1049, 1049, 1074, 1075, 1117, 1125, 1186, 1206], "q = (0, 0, 1/2)": [80, 80, 106, 106, 115, 115, 131, 131, 164, 164, 200, 200, 219, 219, 239, 239, 294, 294, 327, 327, 349, 349, 415, 415, 479, 479, 528, 528, 575, 575, 626, 626, 643, 643, 1051, 1051, 1080, 1080, 1100, 1100, 1198, 1198], "q = (1, 0, 1/2)": [89, 89, 126, 126, 145, 145, 172, 172, 183, 183, 200, 200, 221, 221, 233, 233, 293, 293, 317, 317, 340, 340, 411, 411, 476, 476, 510, 510, 575, 575, 624, 624, 646, 646, 1049, 1049, 1083, 1083, 1110, 1110, 1197, 1197]}, "dispersion_cm-1": {"(ζ, 0, 0)": {"ζ = 0": [0, 0, 0, 91, 117, 127, 127, 140, 168, 184, 197, 211, 223, 226, 228, 253, 274, 290, 303, 320, 365, 393, 414, 421, 469, 488, 496, 542, 576, 576, 627, 630, 639, 640, 1052, 1054, 1074, 1091, 1091, 1103, 1188, 1195], "ζ = 1/2*": [84, 98, 112, 114, 139, 142, 142, 150, 182, 187, 198, 201, 213, 217, 232, 234, 294, 301, 319, 328, 342, 343, 406, 420, 475, 477, 506, 532, 567, 577, 618, 625, 643, 649, 1050, 1054, 1077, 1080, 1108, 1115, 1187, 1190], "ζ = 1": [76, 98, 109, 118, 118, 128, 159, 166, 179, 187, 196, 211, 213, 230, 244, 246, 270, 272, 292, 329, 355, 398, 398, 429, 478, 481, 491, 497, 559, 584, 629, 633, 637, 645, 1049, 1049, 1074, 1075, 1117, 1125, 1186, 1206]}, "(0, ζ, 0)": {"ζ = 0": [0, 0, 0, 91, 117, 127, 127, 140, 168, 184, 187, 213, 217, 226, 253, 254, 259, 274, 303, 341, 371, 398, 414, 421, 469, 478, 496, 508, 576, 576, 627, 628, 639, 641, 1052, 1059, 1072, 1074, 1091, 1104, 1188, 1223], "ζ = 1/2*": [60, 72, 79, 97, 130, 138, 142, 159, 172, 185, 203, 204, 221, 234, 236, 245, 266, 271, 296, 348, 349, 396, 406, 424, 476, 479, 497, 500, 563, 582, 611, 631, 642, 651, 1044, 1056, 1068, 1088, 1112, 1118, 1173, 1211], "ζ = 1": [76, 98, 109, 118, 118, 128, 159, 166, 179, 187, 196, 211, 213, 230, 244, 246, 270, 272, 292, 329, 355, 398, 398, 429, 478, 481, 491, 497, 559, 584, 629, 633, 637, 645, 1049, 1049, 1074, 1075, 1117, 1125, 1186, 1206]}, "(0, 0, ζ)": {"ζ = 0": [0, 0, 0, 91, 117, 127, 127, 140, 168, 184, 197, 211, 223, 226, 230, 253, 274, 285, 303, 320, 365, 393, 414, 421, 469, 488, 496, 543, 576, 578, 627, 632, 639, 640, 1052, 1054, 1074, 1089, 1091, 1103, 1188, 1199], "ζ = 1/4*": [41, 59, 82, 103, 111, 123, 130, 131, 161, 180, 198, 210, 216, 226, 231, 249, 278, 296, 302, 330, 362, 372, 415, 417, 472, 485, 510, 540, 575, 577, 624, 632, 638, 644, 1051, 1053, 1076, 1085, 1095, 1102, 1191, 1200], "ζ = 1/2": [80, 80, 106, 106, 115, 115, 131, 131, 164, 164, 200, 200, 219, 219, 239, 239, 294, 294, 327, 327, 349, 349, 415, 415, 479, 479, 528, 528, 575, 575, 626, 626, 643, 643, 1051, 1051, 1080, 1080, 1100, 1100, 1198, 1198]}}, "density_of_states": {"bin_width_cm-1": 100, "percent_of_modes": [6, 21, 16, 10, 11, 8, 10, 0, 0, 0, 10, 7, 2]}, "mean_frequency_cm-1": 473, "mean_frequency_by_element_cm-1": {"Fe": 255, "S": 688, "O": 517, "F": 302}, "debye_temperature_of_the_mean_frequency_K": 908, "widest_gap_cm-1": 391, "branch_groups": [{"branches": 24, "range_cm-1": [0, 437], "kinetic_energy_percent": {"O": 51, "Fe": 23, "F": 18}}, {"branches": 6, "range_cm-1": [469, 584], "kinetic_energy_percent": {"O": 57, "F": 28, "S": 10}}, {"branches": 4, "range_cm-1": [611, 652], "kinetic_energy_percent": {"O": 72, "S": 26}}, {"branches": 2, "range_cm-1": [1043, 1059], "kinetic_energy_percent": {"O": 94}}, {"branches": 4, "range_cm-1": [1068, 1125], "kinetic_energy_percent": {"O": 60, "S": 40}}, {"branches": 2, "range_cm-1": [1147, 1246], "kinetic_energy_percent": {"O": 59, "S": 40}}], "zero_point_energy_meV_per_atom": 88.0, "vibrational_free_energy_meV_per_atom": {"50 K": 88, "100 K": 87, "200 K": 78, "298 K": 64, "600 K": -13, "1000 K": -167}, "vibrational_entropy_J_per_K_mol_atoms": {"50 K": 1.1, "100 K": 4.3, "200 K": 11.4, "298 K": 17.3, "600 K": 30.9, "1000 K": 42.5}, "isochoric_heat_capacity_J_per_K_mol_atoms": {"50 K": 2.6, "100 K": 7.2, "200 K": 13.2, "298 K": 16.7, "600 K": 21.7, "1000 K": 23.6}, "isochoric_specific_heat_at_298_K_J_per_g_K": 0.686, "mean_on_site_force_constant_N_per_m": {"Fe": 273, "S": 1208, "O": 374, "F": 127}, "rms_displacement_along_one_axis_at_298_K_Å": {"Fe": 0.078, "S": 0.075, "O": 0.106, "F": 0.107}, "rms_displacement_along_one_axis_at_0_K_Å": {"Fe": 0.041, "S": 0.04, "O": 0.062, "F": 0.063}, "rms_displacement_by_axis_at_298_K_Å": {"Fe": {"a": 0.072, "b": 0.089, "c": 0.072}, "S": {"a": 0.07, "b": 0.075, "c": 0.071}, "O": {"a": 0.109, "b": 0.097, "c": 0.108}, "F": {"a": 0.119, "b": 0.109, "c": 0.119}}}, "structure": {"cell": {"a": 7.344, "b": 7.092, "c": 7.334, "beta": 119.64}, "sites": [["Fe", "4c", 0.25, 0.25, 0], ["S", "4e", 0, 0.1351, 0.25], ["O", "8f", 0.0975, 0.259, 0.1618], ["O", "8f", 0.1616, 0.0173, 0.4186], ["F", "4e", 0, 0.6665, 0.25]], "relaxed_in": "r²SCAN+U (U = 2.5 eV on Fe)", "starting_structure": "a calculated one from the Materials Project"}, "ground_state": {"method": "r²SCAN+U", "program": "dft", "energy_above_hull_meV_per_atom": 0, "magnetic_order": "antiferromagnetic"}, "notes_on_the_results": {"notes": ["For the interpolation, each force constant, apart from the dipoles' part, which is summed by Ewald's method, is shared among its pair's periodic images, with weights that fall as the seventh power of their distance, and the shares are then adjusted to meet Born and Huang's conditions of rotational invariance and zero stress. That leaves the modes at the superlattice's own wavevectors as they were calculated.", "Calculated apart, the lowest mode is 44 cm⁻¹ at q = (0, 1/3, 0), where the interpolation gives 44.", "The zone's boundary is listed only where a wave doubles the cell. The softest mode there has 44% of its kinetic energy on Fe, 36% on O and 12% on F. Fe moves furthest.", "The forces are those of its calculated antiferromagnetic order at 0 K.", "The dispersion's lines are in the reciprocal axes of the conventional cell, and run from Γ up to the wave that doubles the primitive cell. A point with * is interpolated, which is least sure for the lowest branches, and can make a real mode imaginary, or an imaginary one real. At ζ = 0 the longitudinal modes have their shift for that direction."]}, "run_times": {"this_property": ["r²SCAN+U single point, 121 runs (spin-polarised): from 13 s (28 atoms, 60 k-points) to 1.7 min (84 atoms, 20 k-points) on 16 vCPUs (AMD EPYC), summing to 77 min.", "PBEsol+U single point (28 atoms, 36 k-points, spin-polarised): 21 s on 4 vCPUs (AMD EPYC).", "PBEsol+U single point (28 atoms, 120 k-points, spin-polarised): 15 s on 16 vCPUs (AMD EPYC).", "PBEsol+U relaxation (28 atoms, 36 k-points, spin-polarised, 7 steps): 14 s on 16 vCPUs (AMD EPYC).", "PBEsol+U single point with band energies, 3 runs (28 atoms, 120 k-points, spin-polarised): from 17 s (bands at 17 k-points) to 37 s (bands at 85 k-points) on 16 vCPUs (AMD EPYC), summing to 75 s.", "PBEsol+U DFPT permittivity and Born charges with their ground state (28 atoms, 48 k-points, 96-point k-mesh for the field's response in a reduced basis, spin-polarised): 4.7 min on 16 vCPUs (AMD EPYC).", "phonopy, phonon spectrum and thermal properties from given force constants (14 atoms): 6 s on 4 vCPUs (AMD EPYC).", "phonopy, phonon spectrum and thermal properties from given force constants (14 atoms): 65 s on 1 vCPU (Intel Xeon).", "phonopy, phonon density of states from given force constants (14 atoms): 28 s on 1 vCPU (Intel Xeon).", "phonopy, phonon dispersion from given force constants (14 atoms): 1 s on 1 vCPU (Intel Xeon).", "Together these used 22 vCPU-hours."]}}